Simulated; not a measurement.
{"formula": "NaCuPu2O8", "space_group": "P-1", "property": "magnetic ground state among collinear orders", "method": {"name": "r²SCAN", "program": "dft", "known_error": "On compounds of Ce, Yb and the actinides in our tests, it told rightly whether a magnet has a net moment or is an antiferromagnet in 29 of 41, and gave moments to 30 of 43 that have no magnetic order."}, "notes": ["The moments are spins alone, and a site's is that within a sphere whose radius is about 0.4 of its atom's shortest bond.", "A label such as O1 counts that element's sites, in the structure's order.", "The values with spin–orbit coupling rest on a further run, with no atom moved and the spins started along c. All the others leave it out. A small change in an actinide's spin doesn't show that the coupling matters little.", "A partly filled 5f shell has several states in r²SCAN, and a calculation can end in one that is up to 0.1 eV per atom above the lowest, with another gap and another ranking of the magnetic orders.", "The moments on plutonium are the spins alone, without the orbital moment, which opposes the spin and is usually as large or larger. The real moments on plutonium, and their order, may be quite different, or they may vanish.", "r²SCAN puts the filled 5f levels of plutonium too high and the empty ones too low, which can close a gap.", "Without a U, r²SCAN can turn an insulating oxide or halide with moments into a metal.", "r²SCAN can give a metal moments that are too large, or that the real one lacks, and can choose the wrong order."], "caution": "Some of these results are doubtful; see the notes after them.", "values": {"magnetic_order": "antiferromagnetic", "kind_of_order_is_decided_in_this_method": true, "net_moment_μB_per_formula_unit": 0.0, "site_moments_μB": {"Cu": [0.62, -0.62], "Pu": [1.46, -1.46], "O1": [0.04, -0.04], "O2": [0.1, -0.1], "O3": [0.15, -0.15], "O4": [0.1, -0.1]}, "with_spin_orbit": {"sizes_of_spin_moments_μB": {"Cu": 0.63, "Pu": 1.32, "O": {"from": 0.03, "to": 0.14}}}, "without_it_on_the_same_k_points": {"sizes_of_spin_moments_μB": {"Cu": 0.62, "Pu": 1.46, "O": {"from": 0.04, "to": 0.15}}}, "list_of_orders": [{"order": "the ground state's order (spins opposed in none of the Pu–Pu pairs at 3.42 Å, none at 3.47 Å, none of the Cu–Pu pairs at 3.60 Å, all at 3.71 Å and none at 3.87 Å)", "energy_meV_per_magnetic_atom": -11.1}, {"order": "spins opposed in none of the Pu–Pu pairs at 3.42 Å, none at 3.47 Å, half of the Cu–Pu pairs at 3.60 Å, half at 3.71 Å and half at 3.87 Å", "energy_meV_per_magnetic_atom": -1.6}, {"order": "Cu opposed to Pu (spins opposed in none of the Pu–Pu pairs at 3.42 Å, none at 3.47 Å, all of the Cu–Pu pairs at 3.60 Å, all at 3.71 Å and all at 3.87 Å)", "energy_meV_per_magnetic_atom": -0.3}, {"order": "parallel spins", "energy_meV_per_magnetic_atom": 0}, {"order": "spins opposed in all of the Pu–Pu pairs at 3.42 Å, none at 3.47 Å, none of the Cu–Pu pairs at 3.60 Å, all at 3.71 Å and all at 3.87 Å", "energy_meV_per_magnetic_atom": 11.4}]}, "structure": {"cell": {"a": 4.702, "b": 4.718, "c": 6.899, "alpha": 87.12, "beta": 91.18, "gamma": 89.61}, "sites": [["Na", "1a", 0, 0, 0], ["Cu", "1b", 0, 0, 0.5], ["Pu", "2i", 0.4939, 0.5113, 0.7478], ["O", "2i", 0.2084, 0.7912, 0.7252], ["O", "2i", 0.232, 0.7631, 0.2492], ["O", "2i", 0.296, 0.2922, 0.4964], ["O", "2i", 0.3173, 0.321, 0.9889]], "relaxed_in": "r²SCAN", "starting_structure": "a calculated one from the Alexandria database"}, "ground_state": {"method": "r²SCAN", "program": "dft", "energy_above_hull_meV_per_atom": 110}, "notes_on_the_results": {"notes": ["By their coarse meshes of k-points, the list's energies can be several meV off.", "Spins are parallel out to 3.61 Å, and opposed in all of the Cu–Pu pairs at 3.71 Å and in all at 3.80 Å. The spins form alternating (110) layers, 3.3 Å apart.", "This is the lowest state found from 19 collinear starts. The list's distances and energies, per Cu or Pu atom, are from rougher runs with fewer k-points, on the structure relaxed from parallel spins. With the two compared states relaxed and with the full k-points, this state lies 11.3 meV per Cu or Pu atom below parallel spins. The list leaves out further states, from +3.6 up."]}}